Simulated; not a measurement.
{"formula": "Ba2AgPaS5", "space_group": "Cmc2_1", "property": "orbital make-up of the electronic states", "method": {"name": "r²SCAN+rVV10, with Löwdin's projections of the states", "program": "our DFT code", "known_error": "In our tests on 61 crystals, our DFT code and VASP agreed within 0.05 eV on a centre and 1 point on a share nine times in ten, but another choice of orbitals often changes a share by 10 to 60% of itself, and typically moves a centre by 0.1 eV, or by 0.3 for an early metal's d and 0.7 for a metal's p."}, "notes": ["Our DFT code projects the states on free atoms' orbitals, made orthogonal by Löwdin's method, and our own script averages over energy, so counts and shares are approximate.", "A shell's centre is the mean energy of the middle 80% of its filled states, over all its element's atoms, and its marks are the means around their 10% and 90% points. Its count includes its share of the bonds, so a formally empty shell has one too.", "Energies are from the valence-band top, and states are counted down to −12 eV, or −17 for Ba 5p, Pa 6d and S 3p. A shell may have gaps between its marks, so its centre is a mean and needn't be a level. Weight in a distant band can pull a mark far out, and the centre too.", "In reality the 5f states of Pa are much changed by spin–orbit coupling and by correlation, which are left out, so their figures are only a rough guide.", "The shares of the highest filled and the lowest empty state are means over any states that are degenerate with them. Those within 0.3 eV can differ, since a flatter band nearby can outweigh that state.", "The rest of the states lies in shells that aren't named, such as most elements' outer s, or in no orbital, as between the atoms. Most metals' empty p shells aren't projected on, so their neighbours' counts and shares take in part of that weight.", "The empty d shell of Ba is projected on for the shares, and not for the counts.", "The d shells of Ba and Pa are wide enough to take in part of the neighbours' states, so their weight in the filled states can be too high.", "These states are calculated without spin–orbit coupling, which would split Ba 5p.", "The remaining notes are on the crystal's structure and ground state.", "Few compounds of Pa have been made, so a missing competing phase is likelier than usual.", "r²SCAN+rVV10 puts Cu's and Ag's filled d levels too high, so such a compound's gap is typically 0.6 to 1.1 eV too narrow, and can close.", "With spin–orbit coupling a gap in r²SCAN+rVV10 is usually too narrow, so it needn't be nearer the real one than the gap without."], "values": {"filled_shells": {"Ag 4d": {"electrons_per_atom": 9.8, "centre_eV": -3.4, "lower_mark_eV": -4.4, "upper_mark_eV": -1.2}, "Ba 5p": {"electrons_per_atom": 6.0, "centre_eV": -12.38, "lower_mark_eV": -13.2, "upper_mark_eV": -11.2}, "Pa 6d": {"electrons_per_atom": 2.8, "centre_eV": null, "lower_mark_eV": null, "upper_mark_eV": -2.0}, "Pa 5f": {"electrons_per_atom": 1.7, "centre_eV": -1.84, "lower_mark_eV": -3.4, "upper_mark_eV": -0.7}, "S 3p": {"electrons_per_atom": 4.8, "centre_eV": -2.36, "lower_mark_eV": -4.2, "upper_mark_eV": -0.8}}, "shares_within_0.3_eV_of_the_valence_band_top_percent": {"S 3p": 60, "Ag 4d": 21, "Pa 5f": 7, "Ba 5d": 5, "Pa 6d": 4, "the rest": 3}, "shares_within_0.3_eV_of_the_conduction_band_bottom_percent": {"Pa 5f": 92, "Pa 6d": 2, "S 3p": 2, "Ba 5d": 2, "the rest": 1}, "shares_of_the_highest_filled_state_percent": {"S 3p": 58, "Ag 4d": 22, "Pa 5f": 11, "Ba 5d": 4, "Pa 6d": 3, "the rest": 1}, "shares_of_the_lowest_empty_state_percent": {"Pa 5f": 95, "Ba 5d": 2, "S 3p": 1, "the rest": 2}}, "structure": {"cell": {"a": 4.178, "b": 17.835, "c": 12.744}, "sites": [["Ag", "4a", 0, 0.0561, 0], ["Ba", "4a", 0, 0.3798, 0.1277], ["Ba", "4a", 0, 0.3942, 0.7565], ["Pa", "4a", 0, 0.2974, 0.4286], ["S", "4a", 0, 0.0029, 0.674], ["S", "4a", 0, 0.1522, 0.4381], ["S", "4a", 0, 0.1995, 0.0675], ["S", "4a", 0, 0.2128, 0.792], ["S", "4a", 0, 0.4379, 0.3901]], "relaxed_in": "r²SCAN+rVV10", "starting_structure": "a calculated one from the Alexandria database"}, "ground_state": {"method": "r²SCAN+rVV10", "program": "our DFT code", "energy_above_hull_meV_per_atom": 8, "magnetic_order": "none"}, "notes_on_the_results": {"notes": ["Part of Pa 6d lies far down, among the s bands, which pull its lower mark down to −12.7 eV, and can pull its centre too, which comes out at −4.92 eV, so neither is given as a value.", "The highest energy at which Ba 5p holds most of the states is −11.95 eV, and the next band begins 0.10 eV above that."]}, "run_times": {"this_property": ["Our DFT code, r²SCAN+rVV10 single point with density of states, 2 runs (18 atoms, 147 k-points, 980-point k-mesh for the density of states): 3.6 to 4.0 min each on 16 vCPUs (Intel Xeon).", "Of these, the runs added for the analysis of the shells (methods run: r²SCAN+rVV10) used 63 vCPU-minutes.", "Of these, the runs added for the analysis of the band edges (methods run: r²SCAN+rVV10) used 58 vCPU-minutes.", "A calculation may also rest on runs that weren't added for it."]}}